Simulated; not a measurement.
{"formula": "Cs3K2AuBi2", "space_group": "R-3m", "property": "spin–orbit splittings at the band edges", "method": {"name": "r²SCAN with spin–orbit coupling", "program": "dft", "known_error": "In our tests on 11 semiconductors with no atom heavier than tellurium, r²SCAN's split-off energies were typically 5% under the measured ones (in Carrier and Wei, arXiv:cond-mat/0403409), while its gaps are usually too narrow, and its spin splittings have had only one test against measurement (Sakano et al., arXiv:1205.3005)."}, "notes": ["The bands, and so the gap, were made self-consistent with spin–orbit coupling, with no atom moved.", "The crystal has an inversion, which with time reversal keeps every level twofold, so no band's spins are split.", "Coordinates of k are in the reciprocal axes of the conventional cell.", "The remaining notes are on the crystal's structure and ground state.", "Without spin–orbit coupling, the gap in r²SCAN+rVV10 of a compound of Pb, Bi or Po can be far wider than the real one, as it is in PbTe and Bi₂Te₃.", "With spin–orbit coupling a gap in r²SCAN+rVV10 is usually too narrow, so it needn't be nearer the real one than the gap without."], "caution": "Some of these results are doubtful; see the notes after them.", "structure": {"cell": {"a": 6.249, "c": 29.63}, "sites": [["Cs", "3a", 0, 0, 0], ["Cs", "6c", 0, 0, 0.1391], ["K", "6c", 0, 0, 0.2846], ["Au", "3b", 0, 0, 0.5], ["Bi", "6c", 0, 0, 0.4072]], "relaxed_in": "r²SCAN+rVV10", "starting_structure": "a guess, made by putting other elements into another crystal's structure, and relaxing or resizing it with learned potentials"}, "values": {"r²SCAN_gap_without_the_coupling_eV": 1.05, "r²SCAN_gap_with_the_coupling_eV": 0.62, "valence_top_at": "zone-boundary point k = (0, 0, 1.5)", "conduction_bottom_at": "Γ", "valence_spin_splitting_meV": 0, "valence_spin_splitting_coefficient_α_eV_Å": 0, "conduction_spin_splitting_meV": 0, "conduction_spin_splitting_coefficient_α_eV_Å": 0}, "ground_state": {"method": "r²SCAN+rVV10", "program": "dft", "energy_above_hull_meV_per_atom": 0, "magnetic_order": "none"}, "notes_on_the_results": {"notes": ["In so narrow a gap the coupling may have inverted the bands, which this calculation doesn't check.", "Without the coupling, neither edge is a threefold level that lies clear of the other bands, so no split-off energy is given."]}, "run_times": {"this_property": ["r²SCAN single point, 2 runs (8 atoms): 5 s (32 k-points) and 6 s (108 k-points) on 4 vCPUs (AMD EPYC).", "r²SCAN single point with band energies, 2 runs (8 atoms, 32 k-points): 5 s (bands at 6 k-points) and 8 s (bands at 40 k-points) on 4 vCPUs (AMD EPYC).", "r²SCAN+SOC single point with band energies (8 atoms, 32 k-points, with a search for the band edges over many further k-points): 6 s on 16 vCPUs (AMD EPYC).", "Together these used 3.2 vCPU-minutes."]}}